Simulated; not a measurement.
{"formula": "Bi3Te4O10Cl5", "space_group": "C2/m", "property": "phonon spectrum", "method": {"name": "harmonic phonons by finite displacements in r²SCAN+rVV10", "program": "Our DFT code for the forces and phonopy 4.13 for the interpolation, with our own scripts for the force constants and sums", "known_error": "In our tests of r²SCAN, 11 of 136 crystals with a measured structure had an imaginary mode, and in 7 crystals whose lowest mode was at 20i to 73i cm⁻¹, VASP's lay within 9 cm⁻¹ of it."}, "notes": ["The force constants are from frozen waves at 6 distinct wavevectors, on a superlattice that is at least 8 Å across.", "The LO–TO splitting is from Born charges and ε∞ found by perturbation theory in our DFT code with r²SCAN.", "The optical frequencies at Γ are without the shift of the longitudinal modes.", "The zone's boundary is listed only where a wave doubles the cell.", "The dispersion's lines are in the reciprocal axes of the conventional cell, and run from Γ up to the wave that doubles the primitive cell. A point with * is interpolated, which is least sure for the lowest branches, and can make a real mode imaginary. At ζ = 0 the longitudinal modes have their shift for that direction. On a superlattice under 10 Å across, a low mode with * can be off by half or more, as one was in our test of HfVGe.", "A negative frequency is an imaginary one.", "Wavevectors q are in the reciprocal axes of the conventional cell.", "The vibrations are calculated without spin–orbit coupling, which can shift them with such heavy atoms.", "The remaining notes are on the crystal's structure and ground state.", "Without spin–orbit coupling, the gap in r²SCAN+rVV10 of a compound of Pb, Bi or Po can be far wider than the real one, as it is in PbTe and Bi₂Te₃.", "With spin–orbit coupling a gap in r²SCAN+rVV10 is usually too narrow, so it needn't be nearer the real one than the gap without."], "caution": "Some of these results are doubtful; see the notes after them.", "structure": {"cell": {"a": 15.31, "b": 4.046, "c": 13.225, "beta": 97.77}, "sites": [["Bi", "2a", 0, 0, 0], ["Bi", "4i", 0.2152, 0, 0.8071], ["Te", "4i", 0.1613, 0, 0.5046], ["Te", "4i", 0.4753, 0, 0.2307], ["Cl", "2d", 0, 0.5, 0.5], ["Cl", "4i", 0.1569, 0, 0.2748], ["Cl", "4i", 0.176, 0, 0.0248], ["O", "4i", 0.0569, 0, 0.8021], ["O", "4i", 0.1644, 0, 0.6435], ["O", "4i", 0.2922, 0, 0.5001], ["O", "4i", 0.3492, 0, 0.1994], ["O", "4i", 0.49, 0, 0.8996]], "relaxed_in": "r²SCAN+rVV10", "starting_structure": "a measured one from the Crystallography Open Database"}, "values": {"has_imaginary_modes": true, "most_imaginary_frequency_cm-1": -52, "most_imaginary_at": "Γ", "highest_frequency_cm-1": 867, "optical_frequencies_at_gamma_cm-1": [-52, -13, 14, 32, 34, 38, 41, 48, 50, 69, 70, 73, 74, 77, 78, 90, 93, 101, 102, 107, 119, 120, 130, 135, 135, 148, 155, 159, 167, 168, 179, 180, 191, 194, 206, 208, 210, 224, 227, 233, 244, 248, 248, 274, 291, 319, 337, 350, 382, 397, 400, 445, 543, 581, 607, 608, 628, 656, 680, 719, 775, 819, 828], "highest_longitudinal_frequency_at_gamma_cm-1": 867, "frequencies_at_zone_boundary_cm-1": {"q = (0, 0, 1/2)": [-52, -10, -5, 13, 22, 27, 31, 34, 37, 44, 50, 56, 57, 67, 70, 77, 78, 79, 93, 101, 101, 108, 122, 125, 132, 135, 135, 141, 148, 158, 163, 168, 171, 171, 190, 190, 202, 204, 208, 211, 222, 226, 232, 246, 248, 248, 276, 289, 334, 342, 354, 382, 398, 400, 445, 547, 581, 607, 608, 628, 665, 680, 735, 774, 829, 867], "q = (1/2, 1/2, 0)": [-30, 36, 38, 57, 58, 61, 73, 80, 86, 89, 90, 91, 96, 101, 105, 109, 110, 113, 115, 117, 120, 125, 128, 133, 150, 152, 161, 165, 167, 173, 180, 182, 189, 191, 194, 206, 209, 214, 221, 224, 232, 259, 267, 267, 269, 277, 286, 287, 310, 311, 386, 446, 448, 490, 522, 526, 582, 583, 626, 630, 642, 649, 733, 737, 801, 802], "q = (1/2, 1/2, 1/2)": [-29, 36, 38, 55, 60, 60, 73, 78, 85, 88, 93, 96, 97, 100, 106, 107, 110, 116, 116, 122, 123, 126, 134, 138, 146, 148, 158, 165, 169, 173, 181, 182, 186, 188, 192, 208, 209, 215, 218, 228, 231, 259, 265, 268, 269, 277, 285, 289, 310, 312, 385, 446, 448, 490, 522, 526, 582, 583, 626, 629, 642, 649, 735, 735, 802, 804], "q = (1, 0, 1/2)": [-5, 20, 27, 29, 32, 36, 43, 43, 48, 55, 56, 65, 69, 75, 82, 83, 84, 96, 97, 106, 110, 111, 117, 125, 129, 132, 140, 143, 154, 161, 161, 169, 174, 184, 187, 189, 193, 208, 210, 222, 224, 233, 242, 244, 246, 249, 270, 272, 318, 338, 347, 383, 410, 414, 445, 580, 583, 607, 608, 627, 666, 702, 730, 771, 816, 825], "q = (1, 0, 0)": [-5, 22, 25, 29, 30, 36, 38, 47, 52, 53, 55, 56, 70, 75, 82, 84, 88, 94, 96, 98, 105, 115, 120, 125, 129, 131, 132, 143, 149, 158, 167, 167, 177, 185, 185, 188, 197, 208, 211, 221, 226, 232, 237, 246, 247, 253, 264, 277, 323, 334, 346, 383, 409, 419, 445, 580, 587, 607, 608, 627, 671, 697, 725, 773, 814, 819]}, "dispersion_cm-1": {"(ζ, 0, 0)": {"ζ = 0": [-52, -13, 0, 0, 0, 14, 32, 34, 38, 44, 48, 50, 69, 70, 73, 74, 77, 78, 90, 100, 101, 102, 116, 121, 130, 133, 135, 140, 155, 156, 159, 167, 174, 180, 191, 194, 194, 208, 210, 219, 224, 233, 239, 244, 248, 253, 274, 291, 322, 339, 350, 382, 400, 415, 445, 565, 581, 607, 608, 628, 679, 680, 725, 775, 821, 828], "ζ = 1/2*": [-17, -8, 14, 19, 32, 34, 35, 37, 44, 46, 54, 55, 64, 73, 73, 80, 81, 87, 89, 97, 104, 111, 117, 125, 129, 131, 133, 148, 154, 158, 163, 163, 175, 181, 188, 189, 198, 209, 210, 222, 222, 232, 234, 247, 248, 252, 270, 285, 323, 337, 348, 383, 405, 417, 445, 574, 582, 607, 608, 628, 673, 691, 725, 774, 817, 824], "ζ = 1": [-5, 22, 25, 29, 30, 36, 38, 47, 52, 53, 55, 56, 70, 75, 82, 84, 88, 94, 96, 98, 105, 115, 120, 125, 129, 131, 132, 143, 149, 158, 167, 167, 177, 185, 185, 188, 197, 208, 211, 221, 226, 232, 237, 246, 247, 253, 264, 277, 323, 334, 346, 383, 409, 419, 445, 580, 587, 607, 608, 627, 671, 697, 725, 773, 814, 819]}, "(0, ζ, 0)": {"ζ = 0": [-39, 0, 0, 0, 14, 32, 34, 38, 41, 43, 50, 67, 69, 71, 73, 74, 78, 90, 93, 101, 101, 107, 111, 119, 121, 130, 135, 135, 148, 155, 159, 168, 177, 179, 180, 194, 206, 208, 210, 222, 227, 233, 244, 248, 248, 274, 291, 319, 337, 350, 371, 397, 400, 445, 532, 543, 581, 608, 608, 628, 656, 680, 719, 775, 819, 828], "ζ = 1/2*": [-31, 36, 38, 57, 60, 65, 78, 79, 84, 88, 91, 92, 95, 100, 103, 108, 110, 111, 114, 115, 124, 125, 130, 130, 150, 153, 160, 164, 167, 176, 181, 181, 189, 192, 194, 208, 208, 214, 219, 226, 230, 259, 267, 267, 269, 278, 286, 287, 310, 312, 386, 446, 447, 490, 522, 526, 582, 583, 628, 628, 642, 649, 733, 737, 801, 802], "ζ = 1": [-5, 22, 25, 29, 30, 36, 38, 47, 52, 53, 55, 56, 70, 75, 82, 84, 88, 94, 96, 98, 105, 115, 120, 125, 129, 131, 132, 143, 149, 158, 167, 167, 177, 185, 185, 188, 197, 208, 211, 221, 226, 232, 237, 246, 247, 253, 264, 277, 323, 334, 346, 383, 409, 419, 445, 580, 587, 607, 608, 627, 671, 697, 725, 773, 814, 819]}, "(0, 0, ζ)": {"ζ = 0": [-52, -13, 0, 0, 0, 14, 33, 34, 38, 41, 48, 50, 69, 70, 73, 76, 77, 78, 92, 101, 101, 107, 118, 121, 130, 134, 135, 144, 155, 159, 162, 167, 169, 180, 184, 191, 194, 206, 208, 210, 224, 227, 233, 244, 248, 250, 274, 291, 330, 349, 350, 382, 398, 400, 445, 547, 581, 607, 608, 628, 665, 680, 733, 775, 828, 867], "ζ = 1/4*": [-52, -11, -3, 8, 19, 23, 28, 33, 37, 42, 47, 55, 66, 68, 70, 77, 78, 78, 93, 101, 101, 107, 119, 123, 131, 133, 135, 143, 152, 158, 163, 167, 170, 175, 188, 190, 197, 206, 209, 210, 223, 227, 232, 245, 248, 249, 275, 290, 332, 345, 353, 383, 398, 400, 445, 547, 581, 607, 608, 628, 665, 680, 734, 775, 829, 867], "ζ = 1/2": [-52, -10, -5, 13, 22, 27, 31, 34, 37, 44, 50, 56, 57, 67, 70, 77, 78, 79, 93, 101, 101, 108, 122, 125, 132, 135, 135, 141, 148, 158, 163, 168, 171, 171, 190, 190, 202, 204, 208, 211, 222, 226, 232, 246, 248, 248, 276, 289, 334, 342, 354, 382, 398, 400, 445, 547, 581, 607, 608, 628, 665, 680, 735, 774, 829, 867]}}, "density_of_states": {"bin_width_cm-1": 50, "percent_of_modes": [7, 16, 16, 14, 9, 8, 4, 2, 2, 2, 2, 3, 4, 2, 2, 1, 3, 0], "percent_imaginary": 1.5}, "mean_frequency_cm-1": null, "zero_point_energy_meV_per_atom": null, "vibrational_entropy_J_per_K_mol_atoms": null, "isochoric_heat_capacity_J_per_K_mol_atoms": null}, "ground_state": {"method": "r²SCAN+rVV10", "program": "our DFT code", "energy_above_hull_meV_per_atom": 10, "magnetic_order": "none"}, "notes_on_the_results": {"notes": ["There are imaginary modes at 6 of the 6 wavevectors that were calculated. The lowest calculated mode is 52i cm⁻¹ at Γ. It has 59% of its kinetic energy on Cl, 24% on O and 17% on Te, and moves the atoms mostly along b. Cl moves furthest. So the crystal would distort at 0 K, unless zero-point motion prevents it. Heat can make such a structure stable, which harmonic phonons can't show.", "The sums over the modes don't count as values, since they need every mode to be real. With every imaginary mode, which is 1.5% of all, taken as a real one of the same size, the sums over the zone give a mean frequency of 260 cm⁻¹, a zero-point energy of 48.3 meV per atom, and at 298 K an entropy of 30.6 and a heat capacity of 21.1 J/(K·mol of atoms). The lowest gap in the spectrum runs from 702 to 719 cm⁻¹."]}, "run_times": {"this_property": ["Our DFT code, r²SCAN+rVV10 single point, 188 runs: from 12 s (22 atoms, 56 k-points) to 81 s (44 atoms, 28 k-points) on 16 vCPUs (AMD EPYC), summing to 2.0 h.", "Our DFT code, r²SCAN DFPT permittivity and Born charges with their ground state (22 atoms, 24 k-points, further k-points of its own for the field's response): 44 s on 16 vCPUs (AMD EPYC).", "phonopy, phonon spectrum and thermal properties from given force constants (22 atoms): 13 s on 4 vCPUs (AMD EPYC).", "phonopy, phonon density of states from given force constants (22 atoms): 6 s on 4 vCPUs (AMD EPYC).", "phonopy, phonon dispersion from given force constants (22 atoms): 3 s on 4 vCPUs (AMD EPYC).", "Together these used 33 vCPU-hours."]}}